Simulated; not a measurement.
{"formula": "Ca2IrPtAl4", "space_group": "Amm2", "property": "plasma frequency and Fermi velocity", "method": {"name": "r²SCAN", "program": "The DFT code and BoltzTraP2 26.3.1", "known_error": "In our tests on 28 metals, its plasma frequencies missed the measured ones by 13% in the median and were mostly too high, most of all in the magnets Fe and FeSn, at 1.7 and 2.6 times the measured."}, "notes": ["BoltzTraP2 interpolated the bands from 1540 irreducible k-points. The sums over the Fermi surface are at 300 K, without spin–orbit coupling. The plasma frequency is Drude's, unscreened. All electrons are taken to have one mean free path λ, which isn't calculated. Correlations that make electrons heavier are left out."], "values": {"plasma_frequency_eV": 4.35, "rms_fermi_velocity_1e5_m_per_s": 5.67, "resistivity_times_mean_free_path_1e-16_ohm_m2": 15.6, "lowest_plasma_frequency_eV": 3.05, "highest_plasma_frequency_eV": 5.06, "resistivity_times_mean_free_path_along_best_axis_1e-16_ohm_m2": 12.0, "resistivity_times_mean_free_path_along_worst_axis_1e-16_ohm_m2": 26.2}, "structure": {"cell": {"a": 7.239, "b": 4.18, "c": 10.608}, "sites": [["Ca", "2a", 0, 0, 0], ["Ca", "2b", 0.5, 0, 0.1126], ["Ir", "2a", 0, 0, 0.2727], ["Pt", "2b", 0.5, 0, 0.8385], ["Al", "4c", 0.1884, 0, 0.7256], ["Al", "4c", 0.3055, 0, 0.3855]], "relaxed_in": "r²SCAN", "starting_structure": "a calculated one from the Open Quantum Materials Database"}, "ground_state": {"method": "r²SCAN", "program": "dft", "energy_above_hull_meV_per_atom": 19, "magnetic_order": "none"}, "notes_on_the_results": {"notes": ["The plasma frequency is 5.06 eV along b, 4.67 along a and 3.05 along c, with a root mean square of 4.35. On their own k-mesh, these sums have 0.45 states per eV and atom at the Fermi level.", "The resistivity times λ is 12.0 × 10⁻¹⁶ Ω m² along b, 14.1 along a and 26.2 along c, with a harmonic mean of 15.6."]}, "run_times": {"this_property": ["r²SCAN single point with band energies (8 atoms, 300 k-points, bands at 102 k-points): 23 s on 4 vCPUs (AMD EPYC).", "r²SCAN single point with band energies, 6 runs (8 atoms, 300 k-points): from 7 s (bands at 228 k-points) to 29 s (bands at 1,540 k-points) on 16 vCPUs (AMD EPYC), summing to 1.7 min.", "BoltzTraP2, band interpolation and Boltzmann transport, 4 runs (8 atoms, 5 bands): from 5 s (102 irreducible k-points) to 16 s (1,540 irreducible k-points) on 4 vCPUs (AMD EPYC), summing to 36 s.", "Together these used 31 vCPU-minutes."]}}